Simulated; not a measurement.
{"material": "amorphous SiO₂/largely crystalline HfO₂ with an oxide layer of 75% Ce and 25% Lu", "family": "dipole layers between amorphous silica and largely crystalline hafnia", "design": {"dopant": "Lu", "codopant": "Ce", "share": 75}, "added_cations_1e14_per_cm2": {"Ce": 5.44, "Lu": 1.81}, "method": "Learned potentials made this structure. NEP89 quenched the two films, and PET-MAD relaxed them, and then, with every mass set to 25 u, melted the middle of the stack at 5000 K, held it at 3200 K for 4.5 ps, cooled it to 1400 K in 9 ps and then to 100 K, and relaxed it. r²SCAN at 500 eV (PAW, Γ point, dipole correction) then relaxed it for up to 12 steps, towards 0.12 eV/Å. Atoms tagged 0 stayed where the potentials put them, and those tagged 2 moved as one body. The undoped stacks' and crystalline oxides' values were calculated beforehand in the DFT code, with the same PAW files. A threshold shift is the vacuum step of a blank, which is the same stack with a layer of HfO₂, less this stack's.", "check_against_measurements": "This method missed its check: for six elements, differences between mean shifts were 0.32 V off, where 0.25 was allowed and predicting no change gives 0.44. That supports a large change's direction, and not its size. The other quantities are unchecked. No measured shift was compared for Ce. No measured shift was compared for Lu.", "limits": "There is no silicon channel, gate metal or fixed charge, and the layer was put at the interface by hand. The potentials have no explicit long-range electrostatics. PET-MAD's energies favour large dipoles more than r²SCAN's do, so it probably exaggerates differences between layers. The slab's free faces can set its gap. The melt's height is fixed by an assumed volume for each oxide, which the added thickness mostly repeats.", "note": "This is one small glass. Its step scatters from glass to glass by 0.6 to 1.2 V, depending on the layer, so only the mean of many is a prediction. A state's shares are as the DFT code divides it among the atoms, and another division would give other shares.", "zero_of_the_shifts": "The blank only adds HfO₂ to HfO₂, which should shift nothing, yet its vacuum step lies 0.26 ± 0.05 V from that of the stack with no layer, for an unknown cause. So the zero of these shifts is unsure by about that much, and those from the blank were mostly more negative than the measured ones.", "threshold_shift_of_all_cells_V": {"mean": -0.427, "standard_error": 0.062, "cells": 127, "mean_from_the_stack_with_no_layer": -0.159}, "r2SCAN": {"vacuum_step_hafnia_less_silica_eV": -1.865, "slab_gap_eV": 1.131, "highest_filled_state_shares": {"O": 0.92, "Si": 0.04, "Hf": 0.0, "Lu": 0.0, "Ce": 0.04}, "lowest_empty_state_shares": {"O": 0.03, "Si": 0.0, "Hf": 0.0, "Lu": 0.0, "Ce": 0.97}, "threshold_shift_V": 0.225, "largest_force_left_eV_per_angstrom": 0.091, "dopants": {"Ce": {"effective_coordination_number": 4.51, "oxygen_bond_angstrom": 2.195, "share_of_its_oxygens_on_Si": 0.62, "share_of_its_oxygens_on_Hf": 0.38}, "Lu": {"effective_coordination_number": 6.17, "oxygen_bond_angstrom": 2.294, "share_of_its_oxygens_on_Si": 0.36, "share_of_its_oxygens_on_Hf": 0.71}}, "Si_O_Si_bridges": 38, "oxygens_on_one_Si": 20, "O_O_bonds": 0}, "HSE06_on_that_structure": {"vacuum_step_hafnia_less_silica_eV": -2.014, "slab_gap_eV": 2.59}, "structure_from_the_learned_potentials": {"cell_angstrom": [10.5, 10.5, 29.0], "elements": "O O Si O Si O Si O O O O Si O Si O O Si O O O O O O Si O O O O Si O O O Si Si Si O O Si O O Si O Si O O Si Si O O Si O Si Si O Si Si O O O O O O O O O O O Si O O Si Si O O Hf Hf O O O Hf Hf O O O O Hf Hf O Hf O Hf Hf O O O O O O O Hf Hf O O O O O O O O O Hf Hf O O O Hf Hf O O Hf O Hf O O O O Hf O Hf Hf O Hf Hf O O O O O Hf O Hf O O O Lu Ce O Ce Ce O O O O O O O O O Lu O O O O Ce Ce Ce O", "tags": "00001100111011010101000000110000100001011011001110101111010001100100101011122122111212212221211121221111211112211212122221222111222112221212122111111111111111111111111", "positions_angstrom": [[2.664, 7.051, 7.257], [5.564, 3.476, 7.729], [6.219, 0.589, 6.759], [2.446, 10.055, 8.669], [5.104, 2.488, 11.292], [7.073, 10.267, 10.087], [6.163, 3.412, 6.228], [1.375, 8.033, 5.225], [7.855, 1.599, 13.82], [6.542, 6.337, 9.568], [10.363, 7.236, 12.031], [8.824, 4.387, 7.046], [6.105, 5.566, 14.519], [1.15, 0.014, 15.493], [7.292, 1.156, 7.871], [2.17, 8.772, 12.187], [5.41, 6.345, 5.735], [4.004, 6.928, 9.685], [6.736, 7.254, 5.426], [0.203, 10.412, 9.829], [0.376, 8.959, 7.476], [8.032, 5.595, 7.726], [9.531, 3.603, 8.287], [0.558, 3.048, 8.309], [3.46, 4.846, 8.307], [6.916, 9.828, 6.024], [6.36, 2.183, 10.305], [1.117, 3.729, 13.272], [0.179, 8.973, 5.878], [4.008, 6.889, 5.041], [3.392, 2.081, 8.329], [5.607, 4.732, 5.411], [4.702, 6.353, 14.502], [7.649, 8.38, 6.216], [3.836, 6.4, 8.184], [9.908, 4.815, 5.906], [5.872, 1.86, 5.762], [10.361, 1.364, 10.453], [5.21, 6.528, 7.333], [1.209, 8.014, 9.857], [6.759, 0.46, 14.224], [7.77, 8.082, 7.827], [8.827, 7.286, 11.485], [9.009, 7.036, 9.864], [9.162, 8.438, 5.579], [3.307, 0.58, 7.706], [7.854, 6.786, 8.772], [5.563, 8.578, 11.243], [1.315, 8.922, 15.35], [0.934, 4.253, 5.8], [5.343, 3.566, 12.503], [4.21, 3.451, 8.593], [7.404, 1.225, 9.51], [10.434, 1.412, 12.049], [1.026, 9.331, 8.937], [6.882, 9.471, 11.464], [0.987, 2.714, 5.179], [4.259, 3.522, 10.256], [1.383, 4.032, 7.33], [1.86, 5.415, 5.167], [4.829, 0.07, 7.455], [0.838, 2.626, 9.865], [8.862, 1.7, 9.959], [2.594, 0.757, 6.252], [7.766, 3.491, 6.247], [10.119, 0.569, 15.599], [0.278, 0.039, 5.371], [2.464, 6.873, 5.637], [7.602, 6.375, 12.021], [0.528, 1.597, 7.56], [1.356, 7.566, 11.423], [1.073, 1.298, 6.03], [1.836, 2.035, 19.119], [9.983, 5.194, 18.223], [8.501, 5.145, 19.617], [2.383, 8.702, 23.539], [0.912, 8.705, 22.145], [2.0, 0.286, 16.931], [8.883, 8.713, 21.938], [2.385, 1.7, 23.538], [8.619, 8.792, 19.637], [7.69, 0.164, 19.307], [7.589, 6.962, 19.804], [1.237, 10.453, 23.959], [10.061, 0.003, 20.358], [2.384, 5.198, 23.536], [10.3, 3.451, 22.423], [1.935, 4.812, 18.964], [7.637, 5.204, 23.523], [3.682, 6.951, 23.908], [5.047, 6.952, 22.433], [3.675, 1.49, 19.845], [3.68, 10.451, 23.914], [4.786, 3.508, 16.148], [4.173, 1.25, 11.767], [4.419, 6.957, 15.995], [8.884, 1.702, 21.941], [9.887, 1.658, 18.197], [0.915, 5.201, 22.14], [5.044, 10.452, 22.435], [3.649, 5.298, 19.91], [10.079, 7.116, 20.153], [3.917, 9.698, 15.179], [4.865, 6.95, 20.224], [3.629, 8.706, 21.952], [4.582, 1.714, 18.064], [9.828, 9.3, 18.1], [4.57, 3.42, 20.234], [1.821, 3.43, 16.596], [6.159, 8.703, 22.139], [5.048, 3.451, 22.432], [0.625, 3.38, 18.282], [10.007, 3.48, 20.22], [6.161, 1.7, 22.146], [7.404, 3.282, 19.657], [10.302, 6.952, 22.421], [0.962, 6.69, 18.722], [8.934, 6.956, 23.891], [6.491, 10.45, 23.957], [7.636, 8.704, 23.524], [8.887, 5.204, 21.938], [3.172, 4.874, 16.466], [1.237, 3.452, 23.959], [8.932, 10.455, 23.901], [3.633, 1.699, 21.952], [1.798, 8.609, 18.368], [0.869, 0.043, 18.727], [2.369, 6.935, 20.139], [7.638, 1.701, 23.528], [10.299, 10.455, 22.426], [3.681, 3.448, 23.908], [3.471, 8.7, 19.843], [8.698, 1.743, 19.894], [6.161, 5.204, 22.138], [6.492, 3.456, 23.954], [1.239, 6.95, 23.954], [7.412, 8.618, 17.855], [8.932, 3.454, 23.894], [2.914, 8.41, 16.511], [3.633, 5.198, 21.952], [5.976, 3.301, 18.004], [0.915, 1.703, 22.143], [6.493, 6.954, 23.952], [4.802, 10.369, 20.348], [3.782, 1.42, 15.983], [2.682, 4.28, 12.356], [4.53, 7.393, 13.301], [5.457, 6.435, 11.273], [3.812, 9.796, 13.007], [2.334, 10.357, 20.086], [7.197, 2.288, 16.877], [7.214, 9.975, 15.363], [6.356, 10.261, 12.8], [8.809, 3.805, 14.573], [4.352, 8.624, 18.035], [8.318, 8.82, 11.775], [2.013, 6.526, 16.877], [7.133, 5.129, 17.996], [8.283, 0.139, 17.008], [3.454, 5.221, 14.44], [1.976, 0.993, 14.468], [5.437, 1.372, 14.59], [2.198, 6.164, 11.621], [6.101, 7.095, 18.02], [10.065, 2.26, 13.969], [6.704, 3.492, 14.605], [4.494, 5.123, 18.081]]}, "structure_after_r2SCAN": {"cell_angstrom": [10.5, 10.5, 29.0], "elements": "O O Si O Si O Si O O O O Si O Si O O Si O O O O O O Si O O O O Si O O O Si Si Si O O Si O O Si O Si O O Si Si O O Si O Si Si O Si Si O O O O O O O O O O O Si O O Si Si O O Hf Hf O O O Hf Hf O O O O Hf Hf O Hf O Hf Hf O O O O O O O Hf Hf O O O O O O O O O Hf Hf O O O Hf Hf O O Hf O Hf O O O O Hf O Hf Hf O Hf Hf O O O O O Hf O Hf O O O Lu Ce O Ce Ce O O O O O O O O O Lu O O O O Ce Ce Ce O", "tags": "00001100111011010101000000110000100001011011001110101111010001100100101011122122111212212221211121221111211112211212122221222111222112221212122111111111111111111111111", "positions_angstrom": [[2.664, 7.051, 7.257], [5.564, 3.476, 7.729], [6.219, 0.589, 6.759], [2.446, 10.055, 8.669], [5.124, 2.497, 11.277], [7.116, 10.227, 10.039], [6.163, 3.412, 6.228], [1.375, 8.033, 5.225], [7.893, 1.672, 13.628], [6.561, 6.323, 9.554], [10.398, 7.224, 12.006], [8.824, 4.387, 7.046], [6.141, 5.618, 14.344], [1.293, -0.008, 15.31], [7.292, 1.156, 7.871], [2.201, 8.729, 12.106], [5.41, 6.345, 5.735], [4.005, 6.915, 9.69], [6.736, 7.254, 5.426], [0.202, 10.376, 9.831], [0.376, 8.959, 7.476], [8.032, 5.595, 7.726], [9.531, 3.603, 8.287], [0.558, 3.048, 8.309], [3.46, 4.846, 8.307], [6.916, 9.828, 6.024], [6.376, 2.145, 10.314], [1.116, 3.771, 13.297], [0.179, 8.973, 5.878], [4.008, 6.889, 5.041], [3.392, 2.081, 8.329], [5.607, 4.732, 5.411], [4.714, 6.342, 14.401], [7.649, 8.38, 6.216], [3.836, 6.4, 8.184], [9.908, 4.815, 5.906], [5.872, 1.86, 5.762], [10.386, 1.343, 10.424], [5.21, 6.528, 7.333], [1.218, 7.97, 9.807], [6.828, 0.52, 14.086], [7.77, 8.082, 7.827], [8.858, 7.268, 11.467], [9.028, 7.042, 9.845], [9.162, 8.438, 5.579], [3.307, 0.58, 7.706], [7.866, 6.788, 8.761], [5.596, 8.544, 11.225], [1.506, 8.908, 15.128], [0.934, 4.253, 5.8], [5.365, 3.596, 12.468], [4.21, 3.451, 8.593], [7.426, 1.201, 9.498], [10.521, 1.408, 12.018], [1.033, 9.314, 8.923], [6.905, 9.444, 11.418], [0.987, 2.714, 5.179], [4.28, 3.529, 10.249], [1.383, 4.032, 7.33], [1.86, 5.415, 5.167], [4.829, 0.07, 7.455], [0.856, 2.612, 9.855], [8.878, 1.689, 9.968], [2.594, 0.757, 6.252], [7.766, 3.491, 6.247], [10.26, 0.531, 15.435], [0.278, 0.039, 5.371], [2.464, 6.873, 5.637], [7.667, 6.324, 11.998], [0.528, 1.597, 7.56], [1.375, 7.528, 11.368], [1.073, 1.298, 6.03], [1.954, 1.998, 18.99], [10.127, 5.148, 18.074], [8.648, 5.131, 19.471], [2.506, 8.663, 23.388], [1.036, 8.666, 21.994], [2.097, 0.251, 16.774], [9.007, 8.674, 21.787], [2.508, 1.661, 23.387], [8.748, 8.76, 19.492], [7.821, 0.142, 19.182], [7.708, 6.935, 19.644], [1.361, 10.414, 23.808], [10.19, -0.03, 20.203], [2.507, 5.159, 23.385], [10.424, 3.412, 22.272], [2.12, 4.779, 18.695], [7.761, 5.164, 23.372], [3.805, 6.912, 23.757], [5.17, 6.913, 22.282], [3.794, 1.451, 19.712], [3.804, 10.412, 23.763], [4.904, 3.536, 16.038], [4.161, 1.302, 11.778], [4.502, 6.92, 15.908], [9.007, 1.663, 21.79], [10.009, 1.618, 18.025], [1.039, 5.162, 21.989], [5.168, 10.413, 22.284], [3.774, 5.27, 19.771], [10.194, 7.054, 19.996], [4.087, 9.706, 15.118], [4.989, 6.912, 20.07], [3.753, 8.667, 21.802], [4.681, 1.711, 17.935], [9.963, 9.253, 17.957], [4.713, 3.386, 20.08], [1.98, 3.321, 16.446], [6.282, 8.664, 21.988], [5.171, 3.412, 22.281], [0.756, 3.324, 18.139], [10.162, 3.44, 20.062], [6.285, 1.661, 21.995], [7.546, 3.253, 19.542], [10.426, 6.913, 22.27], [1.085, 6.658, 18.556], [9.058, 6.916, 23.74], [6.614, 10.411, 23.806], [7.76, 8.664, 23.373], [9.01, 5.165, 21.787], [3.255, 4.844, 16.417], [1.36, 3.413, 23.808], [9.056, 10.416, 23.75], [3.757, 1.66, 21.801], [1.92, 8.581, 18.225], [0.995, 0.008, 18.58], [2.478, 6.879, 19.979], [7.762, 1.662, 23.378], [10.422, 10.416, 22.275], [3.805, 3.409, 23.757], [3.586, 8.664, 19.705], [8.839, 1.714, 19.752], [6.285, 5.164, 21.987], [6.615, 3.417, 23.803], [1.363, 6.91, 23.803], [7.542, 8.612, 17.721], [9.055, 3.415, 23.743], [3.032, 8.394, 16.391], [3.756, 5.159, 21.801], [6.107, 3.286, 17.936], [1.038, 1.664, 21.992], [6.616, 6.915, 23.801], [4.919, 10.328, 20.192], [3.876, 1.452, 15.896], [2.673, 4.228, 12.322], [4.455, 7.414, 13.251], [5.502, 6.406, 11.259], [3.806, 9.79, 12.965], [2.456, 10.321, 19.938], [7.291, 2.254, 16.787], [7.369, 10.042, 15.192], [6.361, 10.299, 12.705], [8.848, 3.808, 14.592], [4.476, 8.583, 17.909], [8.329, 8.792, 11.777], [2.093, 6.519, 16.705], [7.276, 5.088, 17.866], [8.402, 0.107, 16.894], [3.494, 5.183, 14.346], [2.163, 0.942, 14.3], [5.526, 1.417, 14.508], [2.19, 6.095, 11.567], [6.222, 7.069, 17.886], [10.06, 2.273, 13.904], [6.732, 3.535, 14.524], [4.653, 5.117, 17.963]]}, "run_times": ["melt and quench of 2 cells with the learned potential PET-MAD, 64 runs (167 atoms): 2,022 to 11,481 s each on 4 vCPUs (AMD EPYC, Intel Xeon).", "r²SCAN relaxation, 128 runs (167 atoms): 419 to 11,751 s each on 16 vCPUs (AMD EPYC, Intel Xeon).", "HSE06 single point, 4 runs (167 atoms): 603 to 1,278 s each on 16 vCPUs (AMD EPYC, Intel Xeon)."]}